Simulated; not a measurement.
{"formula": "Cs2FeI4", "space_group": "P2_1/m", "property": "magnetic ground state among collinear orders", "method": {"name": "r²SCAN+U+rVV10 (U = 2.5 eV on Fe)", "program": "dft", "known_error": "On oxides and halides with a U in our tests, it told rightly whether a magnet has a net moment or is an antiferromagnet in 158 of 184, missed measured ordered moments by 0.3 μB on average, and gave an order to 10 of 11 that really have none. Its competing phases and elements may have used any of our builds. Put on one zero, their energies agreed within 0.13 meV per atom in nine of ten, but about one magnetic run in fifty ended in another state."}, "notes": ["The moments are spins alone, and a site's is that within a sphere whose radius is about 0.4 of its atom's shortest bond.", "A label such as I3 counts that element's sites, in the structure's order.", "The values with spin–orbit coupling rest on a further run, with no atom moved and the spins started along c. All the others leave it out.", "In our tests on five chlorides and bromides, the gap in r²SCAN with a U was up to 1.5 eV too narrow."], "caution": "Some of these results are doubtful; see the notes after them.", "values": {"magnetic_order": "antiferromagnetic", "kind_of_order_is_decided_in_this_method": true, "net_moment_μB_per_formula_unit": 0.0, "site_moments_μB": {"Fe": [3.57, -3.57], "I3": [0.03, -0.03]}, "with_spin_orbit": {"sizes_of_spin_moments_μB": {"Fe": 3.57}}, "without_it_on_the_same_k_points": {"sizes_of_spin_moments_μB": {"Fe": 3.57}}, "list_of_orders": [{"order": "the ground state's order (spins opposed in half of the Fe–Fe pairs at 6.95 Å, half at 6.96 Å and half at 7.57 Å)", "energy_meV_per_magnetic_atom": -2.3}, {"order": "spins opposed in all of the Fe–Fe pairs at 6.95 Å, none at 6.96 Å and all at 7.57 Å", "energy_meV_per_magnetic_atom": -1.0}, {"order": "spins opposed in none of the Fe–Fe pairs at 6.95 Å, none at 6.96 Å and all at 7.57 Å", "energy_meV_per_magnetic_atom": -0.7}, {"order": "spins opposed in all of the Fe–Fe pairs at 6.95 Å, all at 6.96 Å and all at 7.57 Å", "energy_meV_per_magnetic_atom": -0.6}, {"order": "parallel spins", "energy_meV_per_magnetic_atom": 0}]}, "structure": {"cell": {"a": 7.717, "b": 8.092, "c": 10.861, "beta": 109.92}, "sites": [["Cs", "2e", 0.1751, 0.25, 0.3995], ["Cs", "2e", 0.3074, 0.25, 0.9704], ["Fe", "2e", 0.6785, 0.25, 0.7742], ["I", "2e", 0.8471, 0.25, 0.0357], ["I", "2e", 0.9165, 0.25, 0.648], ["I", "4f", 0.4537, 0.5071, 0.7091]], "relaxed_in": "r²SCAN+U+rVV10 (U = 2.5 eV on Fe)", "starting_structure": "a calculated one from the Alexandria database"}, "ground_state": {"method": "r²SCAN+U+rVV10", "program": "dft", "energy_above_hull_meV_per_atom": 0}, "notes_on_the_results": {"notes": ["By their coarse meshes of k-points, the list's energies can be several meV off.", "Spins are opposed in half of the Fe–Fe pairs at 6.95 Å and in half at 6.96 Å. The spins form alternating (112) layers, 3.3 Å apart. With its spins parallel, the net moment is 4.00 μB per formula unit, which counts the spin outside the spheres too.", "This is the lowest state found from ten collinear starts. The list's distances and energies, per Fe, are from rougher runs with fewer k-points, on the structure relaxed from parallel spins. With the full k-points, and relaxed only where that promised a gain, this state lies 2.3 meV per Fe below parallel spins. Relaxing this order promised next to no gain, so its structure is the one to which the parallel start relaxed. The list leaves out further states, from −0.5 up.", "The electrons with a U may settle in several states, and this is the lowest that a search found in this cell. A run that starts from free atoms' orbitals, with high parallel spins, ends instead in another insulating state. That lies 3 meV per atom above the lowest state that a search of the orbitals finds, with both on a starting guess that a learned potential had relaxed and DFT hadn't."]}}